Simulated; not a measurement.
{"formula": "HgZnTe2", "space_group": "P-4m2", "property": "infrared spectrum", "method": {"name": "r²SCAN+rVV10, from the harmonic vibrations at Γ and the Born charges, with the response to a field in r²SCAN", "program": "dft", "known_error": "In our tests of r²SCAN on 200 measured infrared and Raman lines of 41 crystals, half of the frequencies were within 1.6% and nine in ten within 7%, soft ones worst, but no intensity was compared with a measurement."}, "notes": ["By symmetry, the optical modes are A1, seen in Raman spectra alone; and 2B2 + 3E, seen in both Raman and infrared spectra.", "Only a few kinds of bond are examined in naming a mode's motion, so it may also stretch others.", "The lines are at their harmonic, transverse frequencies. Stability away from Γ wasn't calculated. Intensities are areas, averaged over directions and for a mole of the formula as it's written. A relative one has the largest as 100, and is null where symmetry forbids the line. Brackets give the direction of the field that is absorbed. Only the main shares of the kinetic energy are given.", "The remaining notes are on the crystal's structure and ground state.", "The ground state's two gaps alone don't show whether spin–orbit coupling has inverted the bands.", "Without spin–orbit coupling, a narrow gap in r²SCAN+rVV10 of a compound of Sb, Te, Hg or Tl can be too wide as well as too narrow.", "With spin–orbit coupling a gap in r²SCAN+rVV10 is usually too narrow, unless the bands are inverted, so it needn't be nearer the real one than the gap without."], "caution": "Some of these results are doubtful; see the notes after them.", "structure": {"cell": {"a": 4.439, "c": 6.341}, "sites": [["Hg", "1a", 0, 0, 0], ["Zn", "1c", 0.5, 0.5, 0.5], ["Te", "2g", 0, 0.5, 0.2717]], "relaxed_in": "r²SCAN+rVV10", "starting_structure": "a calculated one from the Materials Project"}, "values": {"infrared_active_lines": 5, "strongest_line_cm-1": 173, "its_intensity_km_per_mol": 192, "total_intensity_km_per_mol": 579, "highest_polar_longitudinal_frequency_cm-1": 186, "lines": [{"frequency_cm-1": 28, "symmetry": "E (⊥ c)", "relative_intensity": 6, "raman_active": true, "kinetic_energy": "Te 39%, Hg 37%, Zn 24%"}, {"frequency_cm-1": 110, "symmetry": "B2 (∥ c)", "relative_intensity": 37, "raman_active": true, "kinetic_energy": "Hg 61%, Te 32%", "motion": "stretches Hg–Te"}, {"frequency_cm-1": 126, "symmetry": "E (⊥ c)", "relative_intensity": 100, "raman_active": true, "kinetic_energy": "Te 72%, Hg 25%", "motion": "stretches Hg–Te"}, {"frequency_cm-1": 138, "symmetry": "A1", "relative_intensity": null, "raman_active": true, "kinetic_energy": "Te 100%"}, {"frequency_cm-1": 171, "symmetry": "B2 (∥ c)", "relative_intensity": 60, "raman_active": true, "kinetic_energy": "Zn 81%, Te 19%", "motion": "stretches Zn–Te"}, {"frequency_cm-1": 173, "symmetry": "E (⊥ c)", "relative_intensity": 100, "raman_active": true, "kinetic_energy": "Zn 60%, Te 40%", "motion": "stretches Zn–Te"}]}, "ground_state": {"method": "r²SCAN+rVV10", "program": "dft", "energy_above_hull_meV_per_atom": 11, "magnetic_order": "none"}, "notes_on_the_results": {"notes": ["The second strongest line, at 126 cm⁻¹, is 100% as strong as the strongest, so a small error could make them change places.", "The Born charges, as means over directions and each element's atoms, are 2.79 for Hg, 2.08 for Zn and −2.44 for Te.", "Spin–orbit coupling may invert the bands, and these values, which leave it out, could then be far off.", "The remaining notes are on the crystal's structure and ground state.", "Another structure of this formula, one built by analogy in space group I-42d, lies 8 meV per atom below the crystal."]}, "run_times": {"this_property": ["r²SCAN+rVV10 finite-difference Γ-point phonons with their ground state (4 atoms, 294 k-points): 22 s on 16 vCPUs (AMD EPYC).", "r²SCAN DFPT permittivity and Born charges with their ground state (4 atoms, 294 k-points, further k-points of its own for the field's response): 58 s on 4 vCPUs (AMD EPYC).", "Together these used 9.7 vCPU-minutes."]}}